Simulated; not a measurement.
{"formula": "SrAgScSe3", "space_group": "C2/m", "property": "effective masses", "method": {"name": "r²SCAN without spin–orbit coupling or phonons, as the bare bands' conductivity masses, averaged over each edge's carriers at 300 K", "program": "The DFT code and BoltzTraP2 26.3.1"}, "notes": ["A carrier's mass is the harmonic mean over directions.", "The distance to the next band is the least at one k-point, among the states within 0.1 eV of the edge.", "Coordinates of k are in the reciprocal axes of the conventional cell.", "The remaining notes are on the crystal's structure and ground state.", "r²SCAN puts Cu's and Ag's filled d levels too high, so such a compound's gap is typically 0.6 to 1.1 eV too narrow, and can close."], "caution": "Some of these results are doubtful; see the notes after them.", "structure": {"cell": {"a": 17.637, "b": 4.015, "c": 8.555, "beta": 102.65}, "sites": [["Ag", "4i", 0.0267, 0, 0.712], ["Sr", "4i", 0.3663, 0, 0.9274], ["Sc", "4i", 0.3335, 0, 0.415], ["Se", "2a", 0, 0, 0], ["Se", "2d", 0, 0.5, 0.5], ["Se", "4i", 0.1745, 0, 0.3711], ["Se", "4i", 0.1831, 0, 0.8108]], "relaxed_in": "r²SCAN", "starting_structure": "a calculated one from the Open Quantum Materials Database"}, "values": {"electron_mass_mₑ": 0.58, "electron_masses_by_direction_mₑ": {"along b": 0.41, "along c": 0.51, "normal to the bc plane": 1.3}, "electron_density_of_states_mass_mₑ": 0.63, "effective_density_of_conduction_states_at_300_K_per_cm3": 1.2e+19, "conduction_bottom_at": "zone-boundary point k = (1, 0, 0)", "distance_to_the_next_conduction_band_eV": 0.43, "hole_mass_mₑ": 0.5, "hole_masses_by_direction_mₑ": {"along b": 0.22, "at 5° from c": 0.8, "at 5° from the normal to the bc plane": 4.3}, "hole_density_of_states_mass_mₑ": 0.79, "effective_density_of_valence_states_at_300_K_per_cm3": 1.7e+19, "valence_top_at": "Γ", "distance_to_the_next_valence_band_eV": 0.54}, "ground_state": {"method": "r²SCAN", "program": "dft", "energy_above_hull_meV_per_atom": 37, "magnetic_order": "none"}, "notes_on_the_results": {"notes": ["The gap of these bands, 0.63 eV, is well under HSE06's with spin–orbit coupling, 1.17, so a light band's mass is probably too light."], "on_the_method": {"known_error": "These bands' gap is far from HSE06's, which our tests don't cover, and a light band's mass can then be off by a factor of two or more."}}, "run_times": {"this_property": ["r²SCAN single point with band energies, 6 runs (12 atoms, 96 k-points): from 14 s (bands at 58 k-points) to 35 s (bands at 320 k-points) on 16 vCPUs (AMD EPYC), summing to 2.4 min.", "BoltzTraP2, band interpolation and Boltzmann transport (12 atoms, 3 bands, 466 irreducible k-points): 22 s on 4 vCPUs (AMD EPYC).", "Together these used 39 vCPU-minutes."]}}